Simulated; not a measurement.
{"formula": "Pm2(CN2)S2", "space_group": "C2/m", "property": "band gap", "method": {"name": "HSE06, without phonons or spin–orbit coupling", "program": "our DFT code", "known_error": "In our tests on six semiconductors with 4f electrons in the core, HSE06's gap was narrower than the measured one, mostly an edge of absorption, by 0.35 eV on average and by up to 0.6."}, "notes": ["HSE06's band edges were sought on its k-mesh, at points where the ground state's bands lie at or near their edges, and where its own levels pointed to a narrower gap. So a place that symmetry doesn't fix is usually taken from those bands, and is only rough.", "Real 4f levels can lie within the gap, and absorb light below it.", "Coordinates of k are in the reciprocal axes of the conventional cell.", "The remaining notes are on the crystal's structure and ground state.", "Pm is calculated as trivalent, with its 4f electrons held in the core, so their moment and levels are left out. Its PAW file is pslibrary's, regenerated with an added f projector that was set by agreement with VASP."], "structure": {"cell": {"a": 9.243, "b": 4.136, "c": 6.955, "beta": 98.53}, "sites": [["Pm", "4i", 0.3184, 0, 0.2531], ["C", "2a", 0, 0, 0], ["N", "4i", 0.1202, 0, 0.9451], ["S", "4i", 0.3724, 0, 0.661]], "relaxed_in": "r²SCAN", "starting_structure": "a calculated one from the Alexandria database"}, "values": {"band_gap_eV": 3.77, "gap_type": "indirect, but nearly direct", "valence_top_at": "zone-boundary point k = (1, 0, 0)", "conduction_bottom_at": "near k = (0.73, 0.25, 0.28)", "least_direct_gap_eV": 3.79, "least_direct_gap_at": "zone-boundary point k = (1, 0, 0)"}, "ground_state": {"method": "r²SCAN", "program": "our DFT code", "energy_above_hull_meV_per_atom": 0, "band_gap_eV": 3.12, "magnetic_order_without_4f_moments": "none"}, "run_times": {"this_property": ["Our DFT code, HSE06 single point with band energies (7 atoms, 50 k-points, bands at 8 k-points): 58 s on 16 vCPUs (Intel Xeon)."]}}